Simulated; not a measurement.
{"formula": "U3Pd3Sb4", "space_group": "I-43d", "property": "relaxed structure and formation energy", "method": {"name": "r²SCAN", "program": "dft", "known_error": "On compounds of Pa to Cm in our tests, with or without rVV10, it missed over 50 measured formation enthalpies by 0.07 to 0.08 eV per atom and 147 volumes by 2.2% on average. Its competing phases and elements may have used any of our builds. Put on one zero, their energies agreed within 0.13 meV per atom in nine of ten, but about one magnetic run in fifty ended in another state."}, "notes": ["A learned potential took the relaxation's first steps, and DFT finished it. No distortion of lower symmetry was looked for, except any that an order of spins or orbitals brings, so the crystal may be unstable against one.", "The values with spin–orbit coupling rest on a further run, with no atom moved and the spins started along c. All the others leave it out. With Pa to Cm we haven't tested the coupling's effect on the formation energy against measurement, and it can differ much between functionals and between programs.", "The hull is built from a list of measured and predicted phases of these elements, in the same method. Most of those were relaxed by a learned potential and then loosely by DFT, which in a few left the potential's cell as it was.", "In our tests the cohesive energies of 22 transition metals missed by 0.4 eV per atom on average, and a compound carries its elements' errors in proportion.", "In our tests the cohesive energies of Th to Cm missed by up to 1 eV per atom.", "Our list of phases has no other structure of this formula, so none was compared.", "A partly filled 5f shell has several states in r²SCAN, and a calculation can end in one that is up to 0.1 eV per atom above the lowest, with another gap and another ranking of the magnetic orders.", "The moments on uranium are the spins alone, without the orbital moment, which opposes the spin and is usually as large or larger. The real moments on uranium, and their order, may be quite different, or they may vanish.", "Uranium has no stable isotope, so this crystal is radioactive.", "Its gap is called direct or indirect in the zone of the magnetic cell, which is twice as large as the crystal's primitive cell and folds its bands.", "Its band edges weren't searched for again with spin–orbit coupling, so its gap with that may be too wide. Its two gaps alone don't show whether spin–orbit coupling has inverted the bands.", "r²SCAN can choose the wrong magnetic order, or give one to a crystal that really has none."], "caution": "Some of these results are doubtful; see the notes after them.", "structure": {"cell": {"a": 9.782}, "sites": [["U", "12a", 0.375, 0, 0.25], ["Pd", "12b", 0.875, 0, 0.25], ["Sb", "16c", 0.0845, 0.0845, 0.0845]], "relaxed_in": "r²SCAN", "before_relaxation": {"source": "a calculated one from the Materials Project", "space_group": "I-43d", "cell": {"a": 9.734}, "sites": [["U", "12a", 0.375, 0, 0.25], ["Pd", "12b", 0.875, 0, 0.25], ["Sb", "16c", 0.0855, 0.0855, 0.0855]]}}, "values": {"formation_energy_eV_per_atom": -0.742, "energy_above_hull_meV_per_atom": 0, "cohesive_energy_eV_per_atom": 4.63, "band_gap_eV": 0.18, "gap_is_direct": true, "least_direct_gap_eV": 0.18, "density_g_per_cm3": 10.79, "volume_Å3_per_atom": 23.4, "magnetic_order": "antiferromagnetic", "kind_of_order_is_decided_in_this_method": true, "net_moment_μB_per_formula_unit": 0.0, "formation_energy_with_spin_orbit_eV_per_atom": -0.742, "band_gap_with_spin_orbit_eV": 0.14, "dimensions_of_bonding": 3, "is_polar": false, "nearest_neighbours_Å": {"Pd–Sb": 2.74, "U–Pd": 3.0}, "neighbours": {"U": "4 Pd at 3.00 Å and 8 Sb (4 at 3.37 and 4 at 3.40 Å)", "Pd": "4 Sb at 2.74 Å and 4 U at 3.00 Å", "Sb": "3 Pd at 2.74 Å and 6 U (3 at 3.37 and 3 at 3.40 Å)"}, "shortest_distances_of_other_pairs_Å": {"Sb–Sb": 3.64}, "lowest_mixture_of_other_formulas": [{"formula": "UPdSb", "space_group": "P6_3mc", "share_of_atoms": 0.7, "formation_energy_eV_per_atom": -0.769, "structure_is_from": "our own calculations"}, {"formula": "U2PdSb4", "space_group": "P-4m2", "share_of_atoms": 0.233, "formation_energy_eV_per_atom": -0.635, "structure_is_from": "the Materials Project"}, {"formula": "PdSb", "space_group": "P6_3/mmc", "share_of_atoms": 0.067, "formation_energy_eV_per_atom": -0.429, "structure_is_from": "the Materials Project"}], "energy_above_that_mixture_meV_per_atom": -27}, "notes_on_the_results": {"notes": ["The formation energy is relative to α-U, fcc Pd (ferromagnetic in r²SCAN, unlike the real metal; the moments lower that metal by about 10 meV per Pd atom) and rhombohedral Sb.", "The relaxed crystal is itself among the listed phases, one from the Materials Project, and the Materials Project or the COD lists a sample in its space group.", "In its magnetic order, a distortion shifts atoms by up to 0.04 Å, which is averaged out in the structure that is given.", "Without spin–orbit coupling, a narrow gap in r²SCAN of a compound of Sb, Te, Hg or Tl can be too wide as well as too narrow."]}, "run_times": {"relaxation_and_ground_state": ["r²SCAN single point, 3 runs (20 atoms): from 35 s (5×5×5 k-mesh, light settings) to 93 s (108 k-points, spin-polarised, light settings) on 4 vCPUs (AMD EPYC), summing to 3.0 min.", "r²SCAN single point, 18 runs (spin-polarised): from 16 s (20 atoms, 128 k-points, light settings) to 9.6 min (40 atoms, 108 k-points) on 16 vCPUs (AMD EPYC), summing to 55 min.", "r²SCAN relaxation, 5 runs (20 atoms, spin-polarised): from 2.6 min (5×5×5 k-mesh, 2 steps) to 66 min (4×4×4 k-mesh, 6 steps) on 16 vCPUs (AMD EPYC), summing to 2.4 h.", "r²SCAN relaxation, 5 runs (spin-polarised): from 54 min (20 atoms, 90 k-points, 7 steps) to 4.8 h (40 atoms, 32 k-points, 6 steps) on 32 vCPUs, summing to 13 h.", "r²SCAN relaxation, with its SCF unconverged, 8 runs (spin-polarised): from 4.4 min (20 atoms, 4×4×4 k-mesh) to 72 min (40 atoms, 108 k-points) on 16 vCPUs (AMD EPYC), summing to 2.7 h.", "r²SCAN single point (20 atoms, 6×6×6 k-mesh, spin-polarised): 7.5 min on 16 vCPUs (AMD EPYC).", "r²SCAN single point with band energies, 3 runs (40 atoms, spin-polarised): from 1.8 min (20 k-points, bands at 12 k-points) to 12 min (108 k-points, bands at 87 k-points) on 16 vCPUs (AMD EPYC), summing to 25 min.", "r²SCAN+SOC single point with band energies (40 atoms, 20 k-points, bands at 12 k-points): 13 min on 16 vCPUs (AMD EPYC).", "Together these used 528 vCPU-hours."]}}